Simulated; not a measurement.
{"formula": "AuAsOS", "space_group": "P2_1", "property": "point defect", "of": {"defect": "S vacancy", "site_is_one_of": [["S", "2a", 0.2229, 0.2003, 0.8141], ["S", "2a", 0.3598, 0.2465, 0.1874]]}, "method": {"name": "r²SCAN supercell at one k-point, searched from several starting structures in PBEsol, corrected for its size, and set against HSE06's band edges", "program": "VASP 6.6.1, with our DFT code for the band edges and the permittivity, and pydefect 0.10.1 for the correction", "known_error": "Seven anion vacancies' levels were 0.6 eV from measured ones on average; formation energies were 0.5 eV off for Schottky and Frenkel pairs, nearly all in halides, and a like calculation of neutral oxygen vacancies was 0.8 eV off."}, "notes": ["Charges from +2 to −2 were calculated, in a supercell of 64 atoms whose images lie 11.3 Å apart. There, at one mean-value k-point, away from Γ, VASP relaxed 18 defect structures with PBEsol, and then, with r²SCAN, the best at each charge that the defect held. A relaxation stops, often at its first step in the second functional, once it is predicted to gain under 4 meV more in the first or 8 meV in the second, and that gain is counted. One that runs out of steps may have up to 50 meV left. The size correction (after Kumagai and Oba) uses a static permittivity of 6.1 to 8.6 by axis.", "The band edges are HSE06's, by our DFT code, 2.9 eV apart. Aligned by the mean electrostatic potential, HSE06's valence-band top lies 0.32 eV below r²SCAN's, and its conduction-band bottom 0.25 eV above r²SCAN's, whose gap is 2.29 eV with the supercell's settings. These values leave out spin–orbit coupling, which narrows the ground state's gap by 0.14 eV. Unless it is said below, a deep level stays put while those edges move, so its depth changes by that edge's shift.", "Only the nearest neighbours are listed, so longer bonds may be left out.", "The remaining notes are on the crystal's structure and ground state.", "In our tests on compounds of Rh, Ir, Pd, Pt or Au with oxygen or a halogen, the gap in r²SCAN was typically 30 to 50% narrower than HSE06's, which may itself be too wide.", "With spin–orbit coupling a gap in r²SCAN is usually too narrow, so it needn't be nearer the real one than the gap without."], "caution": "Some of these results are doubtful; see the notes after them.", "values": {"stable_charges": null, "transition_levels": null, "formation_energy_with_fermi_level_at_valence_band_top_eV": null, "formation_energy_with_fermi_level_in_mid_gap_eV": null}, "structure": {"cell": {"a": 6.607, "b": 4.559, "c": 12.325, "beta": 98.16}, "sites": [["Au", "2a", 0.0544, 0, 0.1866], ["Au", "2a", 0.3406, 0.2102, -0.0003], ["As", "2a", 0.0335, 0.7502, 0.5926], ["As", "2a", 0.452, 0.3899, 0.7046], ["O", "2a", 0.0804, -0.077, 0.466], ["O", "2a", 0.2971, 0.6286, 0.6151], ["S", "2a", 0.2229, 0.2003, 0.8141], ["S", "2a", 0.3598, 0.2465, 0.1874]], "relaxed_in": "r²SCAN", "starting_structure": "a calculated one from the Open Quantum Materials Database"}, "ground_state": {"method": "r²SCAN", "program": "our DFT code", "energy_above_hull_meV_per_atom": 65, "magnetic_order": "none"}, "notes_on_the_results": {"notes": ["The defect's levels aren't settled, since at a charge of +2 the whole cell rearranged. Started from the same rearrangement, the perfect supercell gains nothing that matters in PBEsol, so the rearrangement is the defect's own, and reaches too far for this cell.", "The study goes on without counting those runs of the defect, so none of the numbers below is settled. That leaves no calculated state at a charge of +2, though one there may be stable. It may lie far lower, so any formation energy below may be far too high, and any charge beyond those that were calculated is a guess. As the Fermi level rises through the gap, the defect's charge goes from 0 to −2. (0/−2) lies 2.14 eV above the valence-band top and 0.73 eV below the conduction-band bottom. It takes more than one electron at once, but there the charge −1 lies 0.08 eV higher, so near that a negative U isn't shown.", "At a charge of 0, one As atom nearby moves 1.3 Å towards the site, and then has 1 O at 1.82 Å and 1 S at 2.37 Å. At a charge of −2, one As atom nearby moves 1.9 Å, into the empty site, and then has 1 O at 1.91 Å.", "Formation energy, not settled: 1.19 eV with the Fermi level in mid-gap (1.19 eV at the valence-band top and −0.27 eV at the conduction-band bottom), under the conditions of growth that favour the defect most, with a chemical potential, counted from the element at 0 K, of −0.17 eV for S, in equilibrium with solid AuS from our own calculations and solid Au₂S from the Materials Project. Under the conditions that favour it least, it costs 0.05 eV more. Where the energy is below zero, the defect would form until it had moved the Fermi level. These energies put the crystal 65 meV per atom above its competing phases of other formulas, so it is taken as level with them, which narrows the chemical potentials' range or fixes them.", "At a charge of −2 the defect can capture a hole from the valence-band top, which frees 2.06 eV. Its luminescence isn't settled, since its levels aren't, so these numbers are only for information. The atoms then rearrange, by 31.8 amu^½ Å in mass-weighted distance, and give 0.51 eV to phonons, so the emission peaks at 1.54 eV. Of that relaxation, 0.09 eV is the correction for the cell's size, mostly for the ions' polarisation beyond it. The motion and its forces are only those within the cell. An atom moves by 1.5 Å or more, so that distance is too long if a like site lies nearer. By the forces that set off that motion, the phonons' mean energy is 19 meV, and so the Huang–Rhys factor is 27. That makes the band 0.23 eV wide at half its height in the cold, and 0.39 eV at 300 K. The two states' parabolas cross 1.2 eV up, which is the classical barrier to capture without light. Any error in HSE06's gap passes into these energies. This capture is at the level (−1/−2), 2.06 eV above the valence-band top and 0.81 eV below the conduction-band bottom. That isn't among the levels above, since the state at a charge of −1 misses being stable by 0.08 eV where it comes nearest. In that state, with one unpaired electron and 36% of the atoms' spin on two Au, one Au atom nearby moves 2.0 Å, and then has 1 S at 2.53 Å and 4 Au at 2.75 to 2.95 Å.", "At a charge of +2 and −2 at least one starting structure didn't settle, or rearranged the whole cell, and is left out. It didn't settle on every site, so a lower one may have been missed.", "These further numbers aren't settled. A state at a charge of +2 isn't counted, since the whole cell rearranged. If it is counted, then by r²SCAN's own states, at +2, 0, −1 and −2, (+2/0) lies 0.01 eV above the valence-band top.", "The remaining notes are on the crystal's structure and ground state.", "The crystal's relaxation moved far from the starting structure."]}, "run_times": {"this_property": ["Our DFT code, r²SCAN single point (16 atoms, 32 k-points): 29 s on 4 vCPUs (Intel Xeon).", "Our DFT code, HSE06 single point with band energies (16 atoms, 32 k-points, bands at 6 k-points): 2.5 min on 16 vCPUs (AMD EPYC).", "Our DFT code, r²SCAN single point with band energies (16 atoms, 70 k-points, bands at 4 k-points): 69 s on 4 vCPUs (Intel Xeon).", "Our DFT code, r²SCAN DFPT Γ-point phonons, permittivity and Born charges with their ground state (16 atoms, 40 k-points, further k-points of its own for the field's response): 53 s on 16 vCPUs (AMD EPYC).", "pydefect, finite-size charge corrections, 18 runs: 1 to 4 s each on 4 vCPUs, summing to 39 s.", "Its runs, timed or not, include those on the perfect crystal, and any on an element, but not those behind its hull of competing phases."]}}